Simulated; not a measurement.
{"formula": "PdSb2O6", "space_group": "P-31m", "property": "effective masses", "method": {"name": "r²SCAN without spin–orbit coupling or phonons, as the bare bands' conductivity masses, averaged over each edge's carriers at 300 K", "program": "The DFT code and BoltzTraP2 26.3.1", "known_error": "We have no test on magnets or on bands as narrow as its holes', whose masses depend strongly on the functional, and whose real carriers often hop as small polarons."}, "notes": ["A carrier's mass is the harmonic mean over directions.", "The distance to the next band is the least at one k-point, among the states within 0.1 eV of the edge.", "Spin–orbit coupling on its heavy atoms can change the masses markedly.", "The moments are held in their order, which a real crystal may have lost at 300 K. Another order, even of nearly the same energy, can halve or double a heavy mass.", "The remaining notes are on the crystal's structure and ground state.", "r²SCAN can choose the wrong magnetic order, or give one to a crystal that really has none."], "caution": "Some of these results are doubtful; see the notes after them.", "structure": {"cell": {"a": 5.254, "c": 4.631}, "sites": [["Pd", "1a", 0, 0, 0], ["Sb", "2d", "1/3", "2/3", 0.5], ["O", "6k", 0.3616, 0, 0.2691]], "relaxed_in": "r²SCAN", "starting_structure": "a calculated one, made by putting other elements into a structure from the Materials Project or the Crystallography Open Database and relaxing it with the learned potential PET-OMat"}, "values": {"electron_mass_mₑ": 2.8, "electron_masses_by_direction_mₑ": {"in the ab plane": 2.7, "along c": 2.8}, "electron_density_of_states_mass_mₑ": 7.3, "effective_density_of_conduction_states_at_300_K_per_cm3": 5e+20, "distance_to_the_next_conduction_band_of_its_spin_eV": 0.15, "hole_mass_mₑ": 8.5, "hole_masses_by_direction_mₑ": {"in the ab plane": 9.6, "along c": 7.0}, "hole_density_of_states_mass_mₑ": 22, "effective_density_of_valence_states_at_300_K_per_cm3": 2.5e+21, "distance_to_the_next_valence_band_of_its_spin_eV": 0.0}, "ground_state": {"method": "r²SCAN", "program": "dft", "energy_above_hull_meV_per_atom": 15, "magnetic_order": "antiferromagnetic"}, "notes_on_the_results": {"notes": ["The gap of these bands, 1.86 eV, is well under HSE06's, 3.13, so their edges may be other states than the real ones, or have other shapes.", "The magnetic cell is twice as large as the crystal's primitive cell. That folds the bands, so the next band can be the same one, brought from another wavevector.", "The remaining notes are on the crystal's structure and ground state.", "The crystal lies 15 meV per atom above another structure of this formula, one built by analogy with a form of NiSb₂O₆, in space group P4_2/mnm.", "Without a U, the gap in r²SCAN of a compound with moments on an open d shell can be several times too narrow."]}, "run_times": {"this_property": ["r²SCAN single point with band energies, 6 runs (18 atoms, 196 k-points, spin-polarised): from 9 s (bands at 17 k-points) to 48 s (bands at 320 k-points) on 16 vCPUs (AMD EPYC), summing to 2.5 min.", "BoltzTraP2, band interpolation and Boltzmann transport (18 atoms, 12 bands, 269 irreducible k-points): 11 s on 4 vCPUs (AMD EPYC).", "Together these used 40 vCPU-minutes."]}}